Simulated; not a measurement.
{"formula": "CsGe", "space_group": "I4_1/acd", "property": "band gap", "method": {"name": "HSE06, without phonons or spin–orbit coupling, but for the values that name the coupling", "program": "dft", "known_error": "In our tests on 150 semiconductors to which it gave 1 to 4 eV, HSE06 missed the measured gap by 0.3 eV on average, and was up to about 1 eV too narrow in ionic ones."}, "notes": ["The remaining notes are on the crystal's structure and ground state.", "A real form can lie above another if it is made at high pressure or temperature. DFT can also misrank two forms, as r²SCAN puts rutile above anatase, and hcp Co above bcc."], "caution": "The crystal's structure or ground state is in some doubt; see the notes after the results.", "values": {"band_gap_eV": 1.51, "gap_type": "direct", "valence_top_at": "Γ", "conduction_bottom_at": "Γ", "least_direct_gap_eV": 1.51, "band_gap_with_spin_orbit_eV": 1.51}, "structure": {"origin_choice": 2, "cell": {"a": 11.542, "c": 18.755}, "sites": [["Cs", "16e", 0.1422, 0, 0.25], ["Cs", "16f", 0.1199, 0.3699, 0.125], ["Ge", "32g", 0.0586, 0.1552, 0.4232]], "relaxed_in": "r²SCAN", "starting_structure": "a calculated one from the Materials Project"}, "ground_state": {"method": "r²SCAN", "program": "dft", "energy_above_hull_meV_per_atom": 12, "band_gap_eV": 1.23, "magnetic_order": "none"}, "notes_on_the_results": {"notes": ["Spin–orbit coupling doesn't change the gap in r²SCAN on this structure, and so is taken not to change HSE06's.", "The remaining notes are on the crystal's structure and ground state.", "The crystal lies 12 meV per atom above another structure of this formula, a measured one (COD 8102919) in space group P-43n."]}, "run_times": {"this_property": ["HSE06 single point with band energies (32 atoms, 9 k-points, bands at 6 k-points): 95 s on 32 vCPUs (Intel Xeon).", "r²SCAN+SOC single point with band energies (32 atoms, 2×2×2 k-mesh, with a search for the band edges over many further k-points): 21 s on 16 vCPUs (AMD EPYC).", "Together these used 56 vCPU-minutes.", "Of these, the runs added for a study of the band edges with spin–orbit coupling (methods run: r²SCAN+SOC) used 5.6 vCPU-minutes.", "A calculation may also rest on runs that weren't added for it."]}}